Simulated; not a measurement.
{"formula": "KMgH3", "space_group": "Pm-3m", "property": "electronic permittivity and Born charges", "method": {"name": "HSE06 perturbation theory, with the ions held, on the structure from r²SCAN", "program": "dft", "known_error": "In our tests of HSE06 on 19 crystals without moments, the electronic permittivity was typically 2% from the measured one, and at worst 35% too low."}, "notes": ["The indices and the reflectance, at normal incidence, hold well below the gap and above the vibrations, and the polarisability is by Clausius and Mossotti's relation.", "Tensors have x along a and y in the plane of a and b, and a Born tensor is that of the atom at its site's listed position, with a row for each direction of the field.", "The structure's stability wasn't tested in HSE06.", "The remaining notes are on the crystal's structure and ground state.", "The gap in r²SCAN is typically 20 to 30% too narrow, by our tests."], "caution": "The crystal's structure or ground state is in some doubt; see the notes after the results.", "structure": {"cell": {"a": 3.992}, "sites": [["K", "1a", 0, 0, 0], ["Mg", "1b", 0.5, 0.5, 0.5], ["H", "3c", 0, 0.5, 0.5]], "relaxed_in": "r²SCAN", "starting_structure": "a measured one from the Crystallography Open Database"}, "values": {"electronic_permittivity": 3.32, "refractive_index": 1.82, "principal_refractive_indices": [1.822, 1.822, 1.822], "birefringence": 0.0, "reflectance_below_the_gap": 0.085, "electronic_polarisability_Å3_per_formula_unit": 6.62, "electronic_permittivity_tensor": [[3.32, 0, 0], [0, 3.32, 0], [0, 0, 3.32]], "born_charges_e": [{"site": "K", "mean": 0.99}, {"site": "Mg", "mean": 1.9}, {"site": "H", "mean": -0.96, "tensor": [[-1.26, 0, 0], [0, -0.82, 0], [0, 0, -0.82]]}]}, "ground_state": {"method": "r²SCAN", "program": "dft", "energy_above_hull_meV_per_atom": 0, "magnetic_order": "none"}, "notes_on_the_results": {"notes": ["The remaining notes are on the crystal's structure and ground state.", "Learned potentials relaxed some other structures of this formula and put them higher, and DFT didn't calculate them, so one may still be lower."]}, "run_times": {"this_property": ["HSE06 single point (5 atoms, 54 k-points): 6 s on 16 vCPUs (AMD EPYC).", "HSE06 DFPT permittivity and Born charges with their ground state (5 atoms, 54 k-points, further k-points of its own for the field's response): 10 s on 16 vCPUs (AMD EPYC).", "Together these used 4.3 vCPU-minutes."]}}